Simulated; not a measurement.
{"formula": "Ba2ZnRuO6", "space_group": "Fm-3m", "property": "electric field gradients and quadrupole couplings", "method": {"name": "r²SCAN", "program": "dft", "known_error": "In our tests on 74 crystals, none a known magnet or with a U, 83 quadrupole couplings lay typically 10% from the measured ones, but small ones can be far off, and in four salts with nearly degenerate d orbitals Fe's Mössbauer splittings were mostly 1.6 to 3 times too large."}, "notes": ["The gradients are for atoms at rest. Vzz is the tensor's principal value of largest size. A coupling is the size of eQVzz/h, for the isotope's tabulated quadrupole moment Q (Stone, IAEA, INDC(NDS)-0833, 2021).", "The gradients are those of the magnetic state, whose order, uneven filling of the orbitals or slight distortion can give a site a gradient or an asymmetry that the structure's symmetry forbids. Where it makes a site's atoms differ, the largest is given. An NQR line leaves out the hyperfine field of that order, which would split it.", "The remaining notes are on the crystal's structure and ground state.", "Without a U, r²SCAN can turn an insulating oxide or halide with moments into a metal.", "r²SCAN can give a metal moments that are too large, or that the real one lacks, and can choose the wrong order."], "caution": "The crystal's structure or ground state is in some doubt; see the notes after the results.", "values": {"sites": {"Ba": {"Vzz_1e21_V_per_m2": 0.0}, "Zn": {"Vzz_1e21_V_per_m2": 0.0}, "Ru": {"Vzz_1e21_V_per_m2": 0.0}, "O": {"Vzz_1e21_V_per_m2": 7.3, "asymmetry": 0.0, "Vzz_axis": "along ⟨100⟩ (along its bonds to Ru and Zn)", "isotope": "17O", "quadrupole_coupling_size_MHz": 4.52, "highest_NQR_line_MHz": 1.36}}}, "structure": {"cell": {"a": 8.068}, "sites": [["Ba", "8c", 0.25, 0.25, 0.25], ["Zn", "4a", 0, 0, 0], ["Ru", "4b", 0.5, 0.5, 0.5], ["O", "24e", 0.261, 0, 0]], "relaxed_in": "r²SCAN", "starting_structure": "a calculated one from the Alexandria database"}, "ground_state": {"method": "r²SCAN", "program": "dft", "energy_above_hull_meV_per_atom": 12, "magnetic_order": "ferromagnetic"}, "notes_on_the_results": {"notes": ["Among the atoms of O, Vzz lies along 3 different directions.", "By Löwdin's projections, O's p orbital along the axis of Vzz holds 1.56 electrons, and the two across it 1.69 each on average. These counts move charge from anions to cations, so they compare only between sites with like neighbours, and to about 0.03 electron. In our tests an imbalance of under 0.2 electron followed the gradient poorly.", "The remaining notes are on the crystal's structure and ground state.", "The Ru ions lie on a symmetry axis and, by a rough count from the net moment, may have their d level partly filled. Uniform strains that split it led to no clearly lower state, but no run started from a Jahn–Teller distortion that alternates from ion to ion. So r²SCAN could have missed a gap that needs such a distortion, or an order of the orbitals or charges.", "The ground state leaves out spin–orbit coupling, which is strong on Ru, and can change or remove the moments, and with them the order and any gap."]}, "run_times": {"this_property": ["r²SCAN single point with electric field gradients (10 atoms, 15×15×15 k-mesh, spin-polarised): 28 s on 16 vCPUs (AMD EPYC).", "r²SCAN single point with electric field gradients (10 atoms, 11×11×11 k-mesh, spin-polarised): 32 s on 4 vCPUs (AMD EPYC).", "r²SCAN single point (10 atoms, 864 k-points, spin-polarised): 30 s on 4 vCPUs (AMD EPYC).", "Together these used 12 vCPU-minutes."]}}